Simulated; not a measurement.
{"formula": "NiTi2S4", "space_group": "Cm", "property": "electric field gradients and quadrupole couplings", "method": {"name": "r²SCAN", "program": "our DFT code", "known_error": "In our tests on 74 crystals, 83 quadrupole couplings of various elements lay typically 10% from the measured ones, and within 25% four times in five, though small ones can be far off."}, "notes": ["The gradients are for atoms at rest. Vzz is the tensor's principal value of largest size. A coupling is the size of eQVzz/h, for the isotope's tabulated quadrupole moment Q (Stone, IAEA, INDC(NDS)-0833, 2021). A site's number counts its element's sites in the structure's order.", "The gradient at Ni is less sure than the known error says. In our repeats of gradients over 0.3 × 10²¹ V/m² that passed our other checks, our DFT code's and VASP's sizes differed by over a quarter at 17 of 48 sites of Ni and 12 of 44 of Ir, against 4% of all others."], "caution": "Some of these results are doubtful; see the notes after them.", "values": {"sites": {"Ni": {"Vzz_1e21_V_per_m2": -2.1, "asymmetry": 0.21, "isotope": "61Ni", "quadrupole_coupling_size_MHz": 8.24, "highest_NQR_line_MHz": 4.15}, "Ti1": {"Vzz_1e21_V_per_m2": -1.55, "asymmetry": 0.36, "Vzz_axis": "at 39° to its shortest bond (to S)", "isotope": "49Ti", "quadrupole_coupling_size_MHz": 9.26, "highest_NQR_line_MHz": 1.96}, "Ti2": {"Vzz_1e21_V_per_m2": 0.29, "asymmetry": 0.7, "Vzz_axis": "along b", "isotope": "49Ti", "quadrupole_coupling_size_MHz": 1.72, "highest_NQR_line_MHz": 0.35}, "S1": {"Vzz_1e21_V_per_m2": 3.21, "asymmetry": 0.64, "isotope": "33S", "quadrupole_coupling_size_MHz": 5.38, "highest_NQR_line_MHz": 2.87}, "S2": {"Vzz_1e21_V_per_m2": -1.62, "asymmetry": 0.44, "isotope": "33S", "quadrupole_coupling_size_MHz": 2.71, "highest_NQR_line_MHz": 1.4}, "S3": {"Vzz_1e21_V_per_m2": -2.75, "asymmetry": 0.14, "isotope": "33S", "quadrupole_coupling_size_MHz": 4.61, "highest_NQR_line_MHz": 2.31}, "S4": {"Vzz_1e21_V_per_m2": 1.83, "asymmetry": 0.28, "isotope": "33S", "quadrupole_coupling_size_MHz": 3.07, "highest_NQR_line_MHz": 1.55}}}, "structure": {"cell": {"a": 12.891, "b": 3.496, "c": 5.985, "beta": 117.44}, "sites": [["Ni", "2a", 0, 0, 0], ["Ti", "2a", 0.1856, 0, 0.5095], ["Ti", "2a", 0.6737, 0, 0.0141], ["S", "2a", 0.0582, 0, 0.714], ["S", "2a", 0.3009, 0, 0.2953], ["S", "2a", 0.5552, 0, 0.2345], ["S", "2a", 0.805, 0, 0.8035]], "relaxed_in": "r²SCAN", "starting_structure": "a guess, made by putting other elements into another crystal's structure, and relaxing or resizing it with learned potentials"}, "ground_state": {"method": "r²SCAN", "program": "our DFT code", "energy_above_hull_meV_per_atom": 0, "magnetic_order": "none"}, "notes_on_the_results": {"notes": ["At Ni, S1, S2, S3 and S4, a coarser mesh of k-points may change the gradient by up to a quarter, or by 0.04 × 10²¹ V/m² where it is small.", "The remaining notes are on the crystal's structure and ground state.", "The ground state's bands, in r²SCAN, touch or overlap only slightly, and that functional can close a real gap."]}, "run_times": {"this_property": ["Our DFT code, r²SCAN single point with electric field gradients, 2 runs (7 atoms): 25 s (1,536 k-points) and 34 s (3,456 k-points) on 16 vCPUs (AMD EPYC)."]}}